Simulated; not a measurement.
{"formula": "Li2ThP2", "space_group": "P-3m1", "property": "lattice thermal conductivity", "of": {"temperature_K": 600}, "method": {"name": "the phonons' Boltzmann equation with three-phonon, four-phonon and isotope scattering, and wave-like tunnelling between branches, on forces from r²SCAN", "program": "The DFT code, phono3py 4.13 and FourPhonon 1.3, with our own scripts for the force constants", "known_error": "In our test of r²SCAN near 300 K on 7 crystals with such strongly damped phonons, it was typically a factor of 1.4 from the measured value, and mostly too low."}, "notes": ["The crystal is taken as perfectly ordered, and any mixing of its elements on one kind of site, as in a solid solution, would usually lower the conductivity, and greatly if their masses differ widely.", "The conductivity is a mean over directions, for the perfect lattice as it is at 0 K, whether or not that survives to this temperature.", "The force constants were fitted to the forces in 114 randomly displaced supercells, with Born charges found by perturbation theory with r²SCAN.", "The strongest bonds set the cubic forces' share, which says little of a loosely held atom.", "The carriers' medians are weighted by the heat that each mode carries, and that of the free path needn't be the product of the other two. These medians follow whichever modes still carry the heat, so more scattering can raise them.", "Branches are counted from the lowest at each wavevector.", "The phonons' mesh has 3,179 wavevectors, and a listed mode's share of the heat is that of all its equivalent wavevectors together. The modes nearest Γ also stand for the longer waves that the mesh misses, so their shares, and those of the lowest frequencies, depend on the mesh.", "Tunnelling between branches is in the conductivity, and is left out of the shares of the heat and of the medians.", "Wavevectors q are in the reciprocal axes of the conventional cell.", "The vibrations are calculated without spin–orbit coupling, which can shift them with such heavy atoms.", "The remaining notes are on the crystal's structure and ground state.", "The gap in r²SCAN is typically 20 to 30% too narrow, by our tests."], "caution": "Some of these results are doubtful; see the notes after them.", "values": {"conductivity_W_per_m_K": 3.4, "conductivity_by_axis_W_per_m_K": {"a": 4.0, "b": 4.0, "c": 2.4}, "isotopically_pure_conductivity_W_per_m_K": 3.5, "conductivity_in_100_nm_grains_W_per_m_K": 2.3, "conductivity_by_axis_within_one_100_nm_grain_W_per_m_K": {"a": 2.9, "b": 2.9, "c": 1.3}, "frequency_below_which_heat_is_carried_in_100_nm_grains_cm-1": {"50%": 70, "90%": 216}, "percent_of_heat_by_the_lowest_three_branches_in_100_nm_grains": 80, "lattice_thermal_diffusivity_mm2_per_s": 1.8, "isochoric_heat_capacity_MJ_per_m3_K": 1.93, "heat_carriers": {"median_free_path_nm": 26, "median_speed_km_per_s": 2.6, "median_lifetime_ps": 8.7, "percent_of_heat_capacity_that_carries_half_the_heat": 0.85}, "frequency_below_which_heat_is_carried_cm-1": {"50%": 50, "90%": 198}, "percent_of_heat_by_frequency_cm-1": {"0 to 25": 24, "25 to 50": 26, "50 to 75": 17, "75 to 100": 14, "100 to 125": 6, "125 to 150": 0, "150 to 175": 0, "175 to 200": 3, "200 to 225": 4, "225 to 250": 2, "over 250": 3}, "percent_of_heat_by_branch": {"1": 23, "2": 28, "3": 36, "4": 4, "5": 2, "6": 2, "7 to 15": 6}, "modes_that_carry_the_most_heat": [{"branch": 3, "at": "q = (0, 0, 1/11)", "equivalent_wavevectors": 2, "frequency_cm-1": 20, "speed_km_per_s": 4.4, "lifetime_ps": 190, "percent_of_heat": 4.9}, {"branch": 3, "at": "q = (1/17, 0, 0)", "equivalent_wavevectors": 6, "frequency_cm-1": 27, "speed_km_per_s": 4.9, "lifetime_ps": 36, "percent_of_heat": 4.0}, {"branch": 2, "at": "q = (1/17, 0, 1/11)", "equivalent_wavevectors": 6, "frequency_cm-1": 20, "speed_km_per_s": 2.8, "lifetime_ps": 140, "percent_of_heat": 3.9}, {"branch": 1, "at": "q = (1/17, 0, 1/11)", "equivalent_wavevectors": 6, "frequency_cm-1": 19, "speed_km_per_s": 2.7, "lifetime_ps": 150, "percent_of_heat": 3.9}, {"branch": 1, "at": "q = (1/17, 0, 0)", "equivalent_wavevectors": 6, "frequency_cm-1": 15, "speed_km_per_s": 2.8, "lifetime_ps": 95, "percent_of_heat": 3.2}, {"branch": 2, "at": "q = (1/17, 0, 0)", "equivalent_wavevectors": 6, "frequency_cm-1": 17, "speed_km_per_s": 3.1, "lifetime_ps": 66, "percent_of_heat": 2.8}, {"branch": 1, "at": "q = (0, 1/17, 1/11)", "equivalent_wavevectors": 6, "frequency_cm-1": 19, "speed_km_per_s": 2.8, "lifetime_ps": 72, "percent_of_heat": 2.0}, {"branch": 3, "at": "q = (1/17, 1/17, 1/11)", "equivalent_wavevectors": 12, "frequency_cm-1": 49, "speed_km_per_s": 4.4, "lifetime_ps": 13, "percent_of_heat": 1.5}], "heat_capacity_weighted_anharmonic_linewidth_percent_of_frequency": 4.1, "cubic_forces_at_classical_thermal_displacements_percent_of_harmonic": 25, "four_phonon_percent_of_heat_carrying_phonons_scattering": 8, "tunnelling_percent_of_conductivity": 5}, "structure": {"cell": {"a": 4.207, "c": 6.779}, "sites": [["Li", "2d", "1/3", "2/3", 0.3817], ["Th", "1a", 0, 0, 0], ["P", "2d", "1/3", "2/3", 0.7632]], "relaxed_in": "r²SCAN", "starting_structure": "a calculated one from the Open Quantum Materials Database"}, "ground_state": {"method": "r²SCAN", "program": "dft", "energy_above_hull_meV_per_atom": 0, "magnetic_order": "none"}, "notes_on_the_results": {"notes": ["The conductivity would be 9% higher without four-phonon scattering, and 2% lower in the relaxation-time approximation.", "Our own correction for the longest sound waves, which phono3py's mesh samples poorly, gives 11% of the conductivity.", "The grains' walls are taken to scatter every phonon. The conductivity in grains includes 0.18 W/(m K) of tunnelling, which was calculated again with the walls' scattering added to the modes' widths. The values by axis within one grain include tunnelling.", "Tunnelling isn't calculated again for the mean values without four-phonon scattering and with one isotope of each element, but is held at 0.18 W/(m K).", "By the fitted force constants, the lowest optical mode at Γ is 157 cm⁻¹, moving the atoms mostly perpendicular to c, with 56% of its kinetic energy on P, 24% on Th and 19% on Li; and the lowest mode of the waves that double the cell, at A, is 42 cm⁻¹, moving the atoms mostly perpendicular to c, with 86% of its kinetic energy on Th and 13% on P. A mode can be low because its atoms are heavy, so these shares needn't show which atom is held most loosely.", "At 600 K its phonons are strongly damped. Heat then also shifts their frequencies, which is left out, and can change the value by a third or more.", "A separate calculation of its harmonic spectrum, by frozen waves, found no imaginary mode at its own wavevectors."]}, "run_times": {"this_property": ["Drawing of randomly displaced supercells: 1 s on 4 vCPUs (AMD EPYC).", "r²SCAN single point, 112 runs: from 4 s (20 atoms, 2×2×2 k-mesh) to 12 s (30 atoms, 12 k-points) on 4 vCPUs (AMD EPYC), summing to 16 min.", "r²SCAN single point, 6 runs (30 atoms): from 6 s (3×3×3 k-mesh) to 16 s (36 k-points) on 16 vCPUs, summing to 70 s.", "r²SCAN DFPT permittivity and Born charges with their ground state (5 atoms, 196 k-points, 700-point k-mesh for the density and further k-points of its own for the field's response): 21 s on 4 vCPUs (AMD EPYC).", "phono3py and FourPhonon, phonon Boltzmann transport with three-phonon scattering and randomly sampled four-phonon processes, after a fit of force constants to given forces (5 atoms, 3,179 three-phonon q-points): 3.7 min on 16 vCPUs (Intel Xeon).", "Together these used 2.4 vCPU-hours."]}}